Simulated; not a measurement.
{"formula": "InGeNbO6", "space_group": "P4_2nm", "property": "large polarons", "method": {"name": "r²SCAN, by Fröhlich's model and Feynman's solution of it, from the band masses, the Born charges and the vibrations at Γ", "program": "dft", "known_error": "In our tests on six simple semiconductors and halides, the electrons' coupling lay within 20% of the value that follows from measurements in five (listed by Devreese, arXiv:cond-mat/0004497) and was half of it in CuCl (whose measured phonon we took from memory), and holes, edges of d or f bands and compounds of Pb, Bi or Po weren't tested."}, "notes": ["Spin–orbit coupling is left out. Where an edge is made of the levels of In, other than s levels, it can change that carrier's mass severalfold, and the other values change with the mass.", "Masses are in electron masses, at the polar phonons' energy from each band edge, and α is the Fröhlich coupling. The model leaves out short-range forces, which can trap a carrier whatever its α.", "The remaining notes are on the crystal's structure and ground state.", "The gap in r²SCAN is typically 20 to 30% too narrow, by our tests."], "caution": "Some of these results are doubtful; see the notes after them.", "structure": {"cell": {"a": 4.687, "c": 9.209}, "sites": [["In", "2a", 0, 0, 0], ["Ge", "2a", 0, 0, 0.3312], ["Nb", "2a", 0, 0, 0.6699], ["O", "4c", 0.1794, 0.1794, 0.4915], ["O", "4c", 0.1988, 0.1988, 0.1831], ["O", "4c", 0.2131, 0.2131, 0.8165]], "relaxed_in": "r²SCAN", "starting_structure": "a calculated one from the Alexandria database"}, "values": {"electron_frohlich_coupling": 2.13, "electron_polaron_binding_meV": 182, "electron_polaron_mass_m_e": 1.5, "hole_frohlich_coupling": 2.78, "hole_polaron_binding_meV": 241, "hole_polaron_mass_m_e": 3.2, "mean_longitudinal_polar_phonon_meV": 83}, "ground_state": {"method": "r²SCAN", "program": "dft", "energy_above_hull_meV_per_atom": 67, "magnetic_order": "none"}, "notes_on_the_results": {"notes": ["ε∞ is 4.85 and ε₀ is 22.2, and 1/ε∞ − 1/ε₀, as a mean over directions, is 0.161. The longitudinal polar modes that screen most lie between 53 and 97 meV.", "Electrons, at Γ: the conductivity mass is 1.0, and α uses ⟨√m⟩² = 1.0. Summed over the polar modes, α is 2.13, and with a mean phonon of 83 meV the length √(ħ/2mω) is 6.6 Å. The polaron is bound by 182 meV, and its mass is 1.5.", "Holes, at Γ: the conductivity mass is 1.8, and α uses ⟨√m⟩² = 1.8. Summed over the polar modes, α is 2.78, and with a mean phonon of 83 meV the length √(ħ/2mω) is 5.0 Å. The polaron is bound by 241 meV, and its mass is 3.2. So heavy a carrier, with so short a length, may really be a small polaron, which this model doesn't describe."]}, "run_times": {"this_property": ["r²SCAN DFPT Γ-point phonons, permittivity and Born charges with their ground state (18 atoms, 64 k-points, further k-points of its own for the field's response): 58 s on 16 vCPUs (Intel Xeon).", "r²SCAN single point with band energies (18 atoms, 75 k-points, bands at 49 k-points): 35 s on 4 vCPUs (Intel Xeon).", "Together these used 18 vCPU-minutes."]}}